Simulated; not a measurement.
{"formula": "Zr5Al2C3", "space_group": "R-3m", "property": "optical response and colour of a metal", "method": {"name": "r²SCAN", "program": "dft", "known_error": "In our tests on 21 metals, its reflectance near 633 nm missed the measured one by 4 percentage points in the median, but by 19 to 28 in copper, TiN and AuAl₂, and in an earlier test by 38 in VN."}, "notes": ["The spectrum is that of independent particles, without local fields or spin–orbit coupling. The free electrons' damping isn't calculated, but taken as 0.1 eV. The transitions between bands are smeared by 0.1 eV, and their lifetimes, which would smooth peaks and dips, are left out.", "A reflectance is a flat surface's at normal incidence, and the colour is that of its mirror reflection in daylight. They and ε are means over polarisations. The film is free-standing and has that mean ε, and the sunlight is AM1.5G. The sphere is far smaller than the wavelength, and a value for a range is a mean over photon energy.", "The lowest plasmon is taken as the first energy at which ε₁ rises through zero with an ε₂ under 2, or under 5 if that zero is sharp. The strongest peak of energy loss can lie far higher. Over 8 eV ε₁ often grazes zero, so the plasmon can be many eV wide, and another zero could have counted. Its energy hasn't been tested against measurement."], "values": {"unscreened_plasma_energy_of_free_electrons_eV": 3.55, "least_unscreened_plasma_energy_over_polarisations_eV": 1.54, "polarisation_of_plasmon_and_onset": "across c", "lowest_plasmon_eV": 16.77, "interband_onset_eV": null, "reflectance_percent": {"450 nm": 45, "550 nm": 42, "633 nm": 44, "650 nm": 45}, "permittivity_at_633_nm": {"ε1": 3.6, "ε2": 14}, "interband_ε2": {"0.5 eV": 34, "0.75 eV": 27, "1 eV": 21, "1.25 eV": 18, "1.5 eV": 18, "2 eV": 13, "3 eV": 14, "5 eV": 9.6}, "colour_CIELAB": {"L*": 72, "a*": 1, "b*": -2, "C*": 3}, "sunlight_absorbed_by_an_opaque_piece_percent": 50, "daylight_through_a_10_nm_film_percent": 31, "width_of_hyperbolic_range_eV": 0.0, "absorption_of_a_small_sphere_in_water_um2_per_um3": {"400 to 700 nm": 14, "700 to 1350 nm": 6.7}, "mean_interband_ε2_from_800_to_2500_nm": 23}, "structure": {"cell": {"a": 3.329, "c": 51.759}, "sites": [["Zr", "3a", 0, 0, 0], ["Zr", "6c", 0, 0, 0.1911], ["Zr", "6c", 0, 0, 0.2831], ["Al", "6c", 0, 0, 0.0964], ["C", "3b", 0, 0, 0.5], ["C", "6c", 0, 0, 0.3607]], "relaxed_in": "r²SCAN", "starting_structure": "a calculated one, made by putting other elements into a structure from the Materials Project or the Crystallography Open Database and relaxing it with the learned potential PET-OMat"}, "ground_state": {"method": "r²SCAN", "program": "dft", "energy_above_hull_meV_per_atom": 30, "magnetic_order": "none"}, "notes_on_the_results": {"notes": ["The free electrons' plasma energy is 3.55 eV (4.2 across c and 1.5 along c). The plasmon is given for light polarised across c, where the crystal conducts best. That polarisation's ε₁ first rises through zero at 1.44 eV, but with an ε₂ of 16 that is too damped to count as a plasmon. The lowest zero that is sharp, or has little loss, is the plasmon at 16.77 eV.", "For light polarised across c, the ε₂ of the transitions between bands is already over 1 at 0.3 eV, the lowest energy that is looked at, so no onset is given. A clear window, in which it stays under 1 just above the plasmon, is looked for only where the plasmon lies under 5 eV.", "At 633 nm, by axis, ε is 5.5 + 12i across c and −0.10 + 16i along c. Depending on the polarisation, it reflects 40% across c and 51% along c, a contrast of 10 points by the unrounded values.", "The absorption of a small sphere of it in water has no strong, clear peak between 0.5 and 5 eV, but rises to 44 μm² per μm³ by 5 eV. The sphere's plasmon needs ε₁ near −3.5 and a small ε₂.", "From 0.3 eV, the lowest energy that is looked at, to 1.43 eV, ε₁ is negative for one polarisation and positive for another, and that is the widest of several such stretches. But to count as hyperbolic it has to be larger in size than ε₂ in both, and no such range is 0.05 eV wide. Within that stretch it comes nearest at 0.85 eV, where ε is −13 + 26i across c and 11 + 22i along c."]}, "run_times": {"this_property": ["r²SCAN single point with independent-particle optics (10 atoms, 338 k-points, 75 empty bands): 14 min on 4 vCPUs (AMD EPYC)."]}}